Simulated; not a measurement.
{"fragment": "H", "formula": "H", "covered_by": "B*, 22 in the cell, or 21.3 a nm²", "face": "Ir(111)", "about": "Part of a network of reactions for the thermal atomic layer deposition of Ir on itself. The slab was cut from the crystal at rev-vdW-DF2's lattice (a = 3.859 Å), and is 11.1 Å thick, with its lowest 67% of atoms held. In rev-vdW-DF2's tests of this slab with Cl, CO and an adatom, a finer k-mesh than the energies' moved an energy of adsorption by up to 0.02 eV (1.0%), a wider cell (where the site was the same) by 0.05 eV (2.3%), and more held layers by 0.06 eV (2.9%), where the percentages are of those energies' mean size.", "method": "Plane-wave PAW DFT in our DFT code. rev-vdW-DF2 made the structures and vibrations, from starts that learned potentials proposed, and r²SCAN+rVV10, optB88-vdW and RPBE are single points on those structures. optB88-vdW is close kin to rev-vdW-DF2, so their agreement shows little. RPBE has no dispersion, so it binds large fragments too weakly, to the slab and to each other. A star marks what is adsorbed. Energies are electronic, with no zero-point energy unless they say so. PET-MAD ran with D3 dispersion. The slab is Ir96, with its lowest 64 atoms held, in a cell of 1.03 nm² by 27.5 Å, with a dipole correction. Its k-mesh is 2×2 shifted for structures and 3×3 shifted for energies, which are extrapolated from a Gaussian smearing of 0.2 eV. Each energy had a search for lower electronic states. rev-vdW-DF2's also tested for a magnet, and the other methods have spin only where it found one. In a bond or a structure the slab's atoms are marked (s) and the layer's (l), and z is from the slab's highest atom under the layer alone. Atoms count as bonded within 1.22 times the sum of their covalent radii plus 0.1 Å, and hollows of different stacking aren't told apart. Wavenumbers are with the slab held still, so by the reduced mass the stretch of a bond to one of its atoms is too low, by up to about half where that atom is much the lighter. The layer is held still too, so the stretch of a heavy atom's bond to one of its light atoms can be several times too low. The layer serves as the surface. Its atoms stay near their places in the lowest arrangement found in which all touch the slab, and none of the slab's moves by over about 1.8 Å. Each energy is taken against that layer alone. Whatever the equation names is added to the whole layer. Whether such a layer would form, or last at a process's temperature, isn't tested here.", "the_layer_alone_in_rev-vdW-DF2": {"copies_by_their_bonds": {"B to 3 Ir": 10, "B to 2 Ir": 6, "B to 1 Ir": 5, "B to 7 Ir": 1}, "contacts_of_bonding_length_between_copies": {"B–B": 33}, "copies_under_a_slab_atom": 1, "it_rebuilds_the_face": "It moves atoms of the slab by up to about 1.4 Å."}, "known_errors": ["Against 9 binding energies of H, O and small molecules on Ru, Rh and Ir, derived from measurements, the mean absolute error was 0.33 eV (29% of the mean size) in rev-vdW-DF2, 0.49 (43%) in r²SCAN+rVV10, 0.33 (29%) in optB88-vdW and 0.29 (25%) in RPBE. In rev-vdW-DF2, all of them were too strong. RPBE's error is mostly that of NH₃ and two alkanes, which it binds too weakly or not at all. In rev-vdW-DF2, 7 differences between them of over 0.2 eV (0.61 on average) were 25% off, and 100% had the right sign. So rev-vdW-DF2 missed our pass mark (0.2 eV and 25%, with differences under 50% off and 85% right in sign). Trends between faces are barely tested. No measured case had a halogen, a precursor or a large ligand, or was on Mo or a compound.", "That check is of clean faces. Among spectators only two values were checked, water's binding among O on Ru and CO's barrier to burning among O on Rh (with 0.44 of a layer, against the measured 0.5), and the mean absolute error was 0.18 eV (20% of the mean size) in rev-vdW-DF2, 0.33 (37%) in r²SCAN+rVV10, 0.18 (21%) in optB88-vdW and 0.27 (30%) in RPBE. These are too few for a pass.", "A lower arrangement may exist. A fragment that is no step's reactant has seldom had such a start.", "Of 161 random states and tops on covered faces, a search twice as long from another seed found one lower by over 0.1 eV for 29 (18%), by 1.12 eV at most, and only a higher one for 25. It found one for 1 of the 2 that had none.", "In 14 random cases with no spin in the narrower cells, VASP's r²SCAN+rVV10 gave the saddles' heights over their two ends within 0.008 eV of this program's on average (1.0% of their mean size), and 0.04 eV at worst."], "search": "The learned potential PET-MAD relaxed 32 starts. Another learned potential relaxed the lowest again, with more starts. DFT relaxed 5 of the proposed structures.", "reaction": "0.5 H2(g) → H*", "its_energy_eV": {"covered": {"rev-vdW-DF2": -1.0, "r²SCAN+rVV10": -1.13, "optB88-vdW": -0.98, "RPBE": -1.04, "range": "0.15 eV, 14% of their mean size (0.15 eV without RPBE)", "signs": "agree"}, "clean": {"rev-vdW-DF2": -0.5, "r²SCAN+rVV10": -0.62, "optB88-vdW": -0.47, "RPBE": -0.37}}, "rise_from_the_clean_face_eV": {"rev-vdW-DF2": -0.5, "r²SCAN+rVV10": -0.51, "optB88-vdW": -0.51, "RPBE": -0.66, "range": "0.16 eV, 29% of their mean size (0.01 eV without RPBE)", "signs": "agree"}, "in_rev-vdW-DF2": {"bonded": "H to 1 B", "bonded_on_the_clean_face": "H to 1 Ir", "bonds_to_the_slab_Å": {"H1–B(l)": [1.19]}, "bader_charge_e": -0.52, "work_function_eV": {"the_layer_alone": 5.32, "with_it": 5.37}, "wavenumbers_cm-1": "642 655 2502", "structure_Å": "H1 0.00 0.00 2.87; B(l) 0.03 0.20 1.69"}, "notes_on_the_results": {"doubts": ["H* moves an atom of the slab or the layer by 1.02 Å, so it doesn't simply lie on the face as that was cut."]}, "run_times": ["a search for a fragment's layers with the learned potential PET-MAD (120 atoms): 2,383 s on 16 vCPUs (AMD EPYC).", "anneals by molecular dynamics, and relaxations with a learned potential, and not DFT (118 atoms): 111 s on one shared H100.", "relaxations with a learned potential, and not DFT, 2 runs (118 to 119 atoms): 3 to 6 s each on one shared H100.", "rev-vdW-DF2 relaxation of a slab in our DFT code, 10 runs (118 to 119 atoms): 94 to 317 s each on 16 vCPUs (AMD EPYC, Intel Xeon).", "rev-vdW-DF2 single point on a slab in our DFT code, with a search for lower electronic states, 3 runs (118 to 119 atoms): 88 to 905 s each on 16 vCPUs (AMD EPYC, Intel Xeon).", "a search for a fragment's poses with the learned potential PET-MAD (119 atoms): 111 s on 16 vCPUs (AMD EPYC).", "r²SCAN+rVV10 single point on a slab in our DFT code, with a search for lower electronic states, 2 runs (118 to 119 atoms): 285 to 290 s each on 16 vCPUs (AMD EPYC).", "optB88-vdW single point on a slab in our DFT code, with a search for lower electronic states, 2 runs (118 to 119 atoms): 72 to 82 s each on 16 vCPUs (AMD EPYC).", "RPBE single point on a slab in our DFT code, with a search for lower electronic states, 2 runs (118 to 119 atoms): 74 to 84 s each on 16 vCPUs (AMD EPYC).", "rev-vdW-DF2 force constants of an adsorbate by finite differences in our DFT code (119 atoms): 324 s on 16 vCPUs (Intel Xeon)."]}